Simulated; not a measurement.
{"formula": "VCo3In2", "space_group": "P4/mmm", "property": "orbital make-up of the electronic states", "method": {"name": "r²SCAN, with Löwdin's projections of the states", "program": "our DFT code", "known_error": "In our tests on 61 crystals, our DFT code and VASP agreed within 0.05 eV on a centre and 1 point on a share nine times in ten, but another choice of orbitals often changes a share by 10 to 60% of itself, and typically moves a centre by 0.1 eV, or by 0.3 for an early metal's d and 0.7 for a metal's p."}, "notes": ["Our DFT code projects the states on free atoms' orbitals, made orthogonal by Löwdin's method, and our own script averages over energy, so counts and shares are approximate.", "A shell's centre is the mean energy of the middle 80% of its filled states, over all its element's atoms, and its marks are the means around their 10% and 90% points. Its count includes its share of the bonds, so a formally empty shell has one too.", "Energies are from the Fermi level, and states are counted down to −12 eV, or −17 for V 3d, In 5s and In 5p. A shell may have gaps between its marks, so its centre is a mean and needn't be a level. Weight in a distant band can pull a mark far out, and the centre too.", "Densities of states are of both spins, and are converged to about 5%, except beside narrow peaks and in dips. Those at the Fermi level are averaged over about 0.1 eV, so beside a steep edge they take in its tail.", "The rest of the states lies in shells that aren't named, such as most elements' outer s, or in no orbital, as between the atoms. Most metals' empty p shells aren't projected on, so their neighbours' counts and shares take in part of that weight.", "These states are calculated without spin–orbit coupling, which would split In 5p.", "The remaining notes are on the crystal's structure and ground state.", "r²SCAN puts the magnetic metals Cr, Fe and Co too low in energy beside many of their compounds, so one that has been made can seem unstable, most of all where that element is among its competing phases.", "r²SCAN can give a metal moments that are too large, or that the real one lacks, and can choose the wrong order."], "caution": "The crystal's structure or ground state is in some doubt; see the notes after the results.", "structure": {"cell": {"a": 3.022, "c": 9.237}, "sites": [["V", "1a", 0, 0, 0], ["Co", "1d", 0.5, 0.5, 0.5], ["Co", "2h", 0.5, 0.5, 0.1386], ["In", "2g", 0, 0, 0.3248]], "relaxed_in": "r²SCAN", "starting_structure": "a guess, made by putting other elements into a known structure and scaling its cell"}, "values": {"filled_shells": {"V 3d": {"electrons_per_atom": 3.9, "centre_eV": -2.42, "lower_mark_eV": -4.3, "upper_mark_eV": -0.5}, "Co 3d": {"electrons_per_atom": 7.9, "centre_eV": -2.11, "lower_mark_eV": -3.9, "upper_mark_eV": -0.7}, "In 5s": {"electrons_per_atom": 1.1, "centre_eV": -6.68, "lower_mark_eV": -9.7, "upper_mark_eV": -3.1}, "In 5p": {"electrons_per_atom": 2.5, "centre_eV": -3.98, "lower_mark_eV": -8.1, "upper_mark_eV": -1.1}}, "states_at_the_fermi_level_per_eV_per_atom": 0.56, "mean_states_per_eV_per_atom_in_ranges_from_the_fermi_level": {"−1.5 to 0 eV": 1.16, "−0.3 to 0 eV": 0.66, "0 to 0.3 eV": 0.56, "0 to 1.5 eV": 0.92}, "shares_at_the_fermi_level_percent": {"Co 3d": 43, "V 3d": 38, "In 5p": 9, "In 5s": 2, "the rest": 7}, "states_at_the_fermi_level_per_eV_per_atom_of_its_element": {"V 3d": 1.28, "Co 3d": 0.49, "In 5s": 0.027, "In 5p": 0.16}}, "ground_state": {"method": "r²SCAN", "program": "our DFT code", "energy_above_hull_meV_per_atom": 102, "magnetic_order": "ferrimagnetic", "kind_of_order_is_decided_in_this_method": false}, "notes_on_the_results": {"notes": ["Within 1.5 eV of the Fermi level the density of states, per eV and atom and averaged over about 0.1 eV, is highest (1.78) at −1.25 eV. Within 1.5 eV of the Fermi level it is lowest (0.49) at +0.55 eV.", "The remaining notes are on the crystal's structure and ground state.", "The crystal's relaxation moved far from the starting structure."]}, "run_times": {"this_property": ["Our DFT code, r²SCAN single point with density of states (12 atoms, 432 k-points, 1,936-point k-mesh for the density of states, spin-polarised): 82 s on 16 vCPUs (AMD EPYC)."]}}